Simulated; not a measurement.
{"formula": "Ca2SnSe3", "space_group": "P-3m1", "property": "dielectric response", "method": {"name": "r²SCAN perturbation theory for the field, and r²SCAN+rVV10 finite displacements for the vibrations, at 0 K", "program": "dft", "known_error": "In our tests against measurements, in r²SCAN, electronic permittivities of main-group and closed-shell compounds were typically 4% too high (65 crystals), and static ones from 20 to 40 were 16% off (20, mostly measured at room temperature)."}, "notes": ["The indices and the reflectance, at normal incidence, hold well below the gap and above the vibrations, and the polarisability is by Clausius and Mossotti's relation. A single permittivity is a mean over directions, and the single index and the reflectance follow from the mean electronic permittivity. The principal indices are listed lowest first, and the birefringence is their spread.", "Tensors have x along a and y in the plane of a and b, and a Born tensor is that of the atom at its site's listed position, with a row for each direction of the field. An element's sites are numbered in the structure's order.", "The listed frequencies are harmonic, at Γ and transverse, with each degenerate set given once. Stability away from Γ wasn't calculated.", "The values leave out spin–orbit coupling.", "The remaining notes are on the crystal's structure and ground state.", "The gap in r²SCAN+rVV10 is typically 20 to 30% too narrow, by our tests."], "structure": {"cell": {"a": 4.199, "c": 10.391}, "sites": [["Ca", "2d", "1/3", "2/3", 0.3366], ["Sn", "1a", 0, 0, 0], ["Se", "1b", 0, 0, 0.5], ["Se", "2d", "1/3", "2/3", 0.8265]], "relaxed_in": "r²SCAN+rVV10", "starting_structure": "a calculated one from the Open Quantum Materials Database"}, "values": {"static_permittivity": 29.5, "electronic_permittivity": 7.38, "ionic_permittivity": 22.2, "refractive_index": 2.72, "principal_refractive_indices": [2.62, 2.763, 2.763], "birefringence": 0.143, "reflectance_below_the_gap": 0.213, "electronic_polarisability_Å3_per_formula_unit": 25.8, "static_permittivity_tensor": [[36.1, 0, 0], [0, 36.1, 0], [0, 0, 16.4]], "electronic_permittivity_tensor": [[7.64, 0, 0], [0, 7.64, 0], [0, 0, 6.86]], "born_charges_e": [{"site": "Ca", "mean": 2.52, "tensor": [[2.33, 0, 0], [0, 2.33, 0], [0, 0, 2.89]]}, {"site": "Sn", "mean": 3.67, "tensor": [[4.28, 0, 0], [0, 4.28, 0], [0, 0, 2.44]]}, {"site": "Se1", "mean": -2.62, "tensor": [[-2.43, 0, 0], [0, -2.43, 0], [0, 0, -3.01]]}, {"site": "Se2", "mean": -3.04, "tensor": [[-3.26, 0, 0], [0, -3.26, 0], [0, 0, -2.6]]}], "infrared_active_frequencies_cm-1": [52, 108, 118, 147, 179, 211], "permittivity_that_each_adds": [14.1, 1.84, 0.53, 2.06, 3.08, 0.57], "other_optical_frequencies_cm-1": [101, 134, 170, 253], "highest_polar_longitudinal_frequency_cm-1": 258}, "ground_state": {"method": "r²SCAN+rVV10", "program": "dft", "energy_above_hull_meV_per_atom": 48, "magnetic_order": "none"}, "notes_on_the_results": {"notes": ["Of the 22.2 that the ions add to the mean permittivity, 14.1 comes from the vibration at 52 cm⁻¹ (kinetic energy 72% Sn and 20% Se), 3.08 from that at 179 cm⁻¹ (70% Ca and 30% Se) and 2.06 from that at 147 cm⁻¹ (63% Se, 23% Ca and 14% Sn). The polar vibrations' mean frequency, weighted by what each adds and taken over inverse squares, is 63 cm⁻¹.", "The lowest optical vibration's kinetic energy is 72% Sn and 20% Se, and the highest one's 89% Ca and 11% Se.", "The structure's symmetry forbids piezoelectricity."]}, "run_times": {"this_property": ["r²SCAN+rVV10 finite-difference Γ-point phonons with their ground state (6 atoms, 144 k-points): 34 s on 16 vCPUs (Intel Xeon).", "r²SCAN DFPT permittivity and Born charges with their ground state (6 atoms, 144 k-points, further k-points of its own for the field's response): 30 s on 16 vCPUs (Intel Xeon).", "Together these used 17 vCPU-minutes."]}}